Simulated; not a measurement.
{"formula": "AgFeCr4Se8", "space_group": "F-43m", "property": "electric field gradients and quadrupole couplings", "method": {"name": "r²SCAN", "program": "dft", "known_error": "In our tests on 74 crystals, none a known magnet or with a U, 83 quadrupole couplings lay typically 10% from the measured ones, but small ones can be far off, and in four salts with nearly degenerate d orbitals Fe's Mössbauer splittings were mostly 1.6 to 3 times too large."}, "notes": ["The gradients are for atoms at rest. Vzz is the tensor's principal value of largest size. A coupling is the size of eQVzz/h, for the isotope's tabulated quadrupole moment Q (Stone, IAEA, INDC(NDS)-0833, 2021). A site's number counts its element's sites in the structure's order.", "The gradients are those of the magnetic state, whose order, uneven filling of the orbitals or slight distortion can give a site a gradient or an asymmetry that the structure's symmetry forbids. Where it makes a site's atoms differ, the largest is given. An NQR line leaves out the hyperfine field of that order, which would split it.", "The remaining notes are on the crystal's structure and ground state.", "r²SCAN's large moments can open a gap in a chalcogenide or pnictide of Fe, Co or Ni that is really a metal, as FeSe is, though a real gap may also be over twice as wide.", "r²SCAN can choose the wrong magnetic order, or give one to a crystal that really has none."], "values": {"sites": {"Ag": {"Vzz_1e21_V_per_m2": 0.0}, "Fe": {"Vzz_1e21_V_per_m2": 0.0}, "Cr": {"Vzz_1e21_V_per_m2": -0.58, "asymmetry": 0.0, "Vzz_axis": "along ⟨111⟩", "isotope": "53Cr", "quadrupole_coupling_size_MHz": 2.11, "highest_NQR_line_MHz": 1.06}, "Se1": {"Vzz_1e21_V_per_m2": 5.51, "asymmetry": 0.0}, "Se2": {"Vzz_1e21_V_per_m2": 1.58, "asymmetry": 0.0}}}, "structure": {"cell": {"a": 10.6}, "sites": [["Ag", "4a", 0, 0, 0], ["Fe", "4c", 0.25, 0.25, 0.25], ["Cr", "16e", 0.6268, 0.6268, 0.6268], ["Se", "16e", 0.3826, 0.3826, 0.3826], ["Se", "16e", 0.8614, 0.8614, 0.8614]], "relaxed_in": "r²SCAN", "starting_structure": "a calculated one, made by putting other elements into a structure from the Materials Project or the Crystallography Open Database and relaxing it with the learned potential PET-OMat"}, "ground_state": {"method": "r²SCAN", "program": "dft", "energy_above_hull_meV_per_atom": 0, "magnetic_order": "ferrimagnetic"}, "notes_on_the_results": {"notes": ["Among the atoms of Cr, Vzz lies along 4 different directions.", "By Löwdin's projections, Cr's d orbitals hold 4.74 electrons, and dxy + dx²−y² − (dxz + dyz)/2 − dz² is −0.02, with z along the axis of Vzz. These counts move charge from anions to cations, so they compare only between sites with like neighbours, and to about 0.03 electron. A positive imbalance makes Vzz more positive, but uneven p orbitals, which aren't counted, often outweigh it."]}, "run_times": {"this_property": ["r²SCAN single point with electric field gradients (14 atoms, 5×5×5 k-mesh, spin-polarised): 71 s on 4 vCPUs (AMD EPYC).", "r²SCAN single point (14 atoms, 5×5×5 k-mesh, spin-polarised): 60 s on 4 vCPUs (AMD EPYC).", "Together these used 8.7 vCPU-minutes."]}}